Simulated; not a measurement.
{"formula": "ScIrAl", "space_group": "P-62m", "property": "electric field gradients and quadrupole couplings", "method": {"name": "r²SCAN", "program": "dft", "known_error": "These runs use's own PAW data, which differ from the ground state's."}, "notes": ["The gradients are for atoms at rest. Vzz is the tensor's principal value of largest size. A coupling is the size of eQVzz/h, for the isotope's tabulated quadrupole moment Q (Stone, IAEA, INDC(NDS)-0833, 2021). A site's number counts its element's sites in the structure's order.", "Spin–orbit coupling is left out, which can move the gradients at and beside Ir. In our tests it moved some heavy elements' by next to nothing, and Bi's in Bi₂Se₃ by over half."], "caution": "Some of these results are doubtful; see the notes after them.", "structure": {"cell": {"a": 6.81, "c": 3.825}, "sites": [["Sc", "3f", 0.4098, 0, 0], ["Ir", "1a", 0, 0, 0], ["Ir", "2d", "1/3", "2/3", 0.5], ["Al", "3g", 0.7511, 0, 0.5]], "relaxed_in": "r²SCAN", "starting_structure": "a calculated one from the Open Quantum Materials Database"}, "values": {"sites": {"Sc": {"Vzz_1e21_V_per_m2": -1.08, "asymmetry": 0.31, "isotope": "45Sc", "quadrupole_coupling_size_MHz": 5.77, "highest_NQR_line_MHz": 1.22}, "Ir1": {"Vzz_1e21_V_per_m2": 12.3, "asymmetry": 0.0, "Vzz_axis": "along c", "isotope": "191Ir", "quadrupole_coupling_size_MHz": 243, "highest_NQR_line_MHz": 122}, "Ir2": {"Vzz_1e21_V_per_m2": 24.9, "asymmetry": 0.0, "Vzz_axis": "along c", "isotope": "191Ir", "quadrupole_coupling_size_MHz": 491, "highest_NQR_line_MHz": 246}, "Al": {"Vzz_1e21_V_per_m2": -0.92, "asymmetry": 0.82, "isotope": "27Al", "quadrupole_coupling_size_MHz": 3.25, "highest_NQR_line_MHz": 0.887}}}, "ground_state": {"method": "r²SCAN", "program": "dft", "energy_above_hull_meV_per_atom": 58, "magnetic_order": "none"}, "notes_on_the_results": {"notes": ["By Löwdin's projections in the DFT code, Ir1's d orbitals hold 8.24 electrons, and dxy + dx²−y² − (dxz + dyz)/2 − dz² is +0.03, with z along the axis of Vzz; Ir2's d orbitals hold 8.25 electrons, and dxy + dx²−y² − (dxz + dyz)/2 − dz² is −0.06, with z along the axis of Vzz. These counts move charge from anions to cations, so they compare only between sites with like neighbours, and to about 0.03 electron. A positive imbalance makes Vzz more positive, but uneven p orbitals, which aren't counted, often outweigh it.", "The gradient at Ir1 and Ir2 is less sure than the known error says.", "At Sc and Al, a coarser mesh of k-points may change the gradient by up to a quarter, or by 0.04 × 10²¹ V/m² where it is small.", "Where the asymmetry is near 1, Vzz's sign and axis say little.", "The remaining notes are on the crystal's structure and ground state.", "Another structure of this formula, one from OQMD in space group Pnma, lies 37 meV per atom below the crystal."]}, "run_times": {"this_property": ["r²SCAN single point with electric field gradients (9 atoms, 3,024 k-points): 96 s on 4 vCPUs (Intel Xeon).", "r²SCAN single point with electric field gradients on a coarser k-mesh as a check (9 atoms, 1,700 k-points): 61 s on 4 vCPUs (Intel Xeon).", "r²SCAN single point (9 atoms, 832 k-points): 16 s on 4 vCPUs (AMD EPYC).", "Together these used 12 vCPU-minutes."]}}